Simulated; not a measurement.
{"fragment": "Cl", "formula": "Cl", "covered_by": "I*, 6 in the cell, or 4.3 a nm²", "face": "Al₃Ta(110)", "about": "Part of a network of reactions for the thermal atomic layer deposition of Al3Ta on itself. The slab was cut from the crystal at rev-vdW-DF2's lattice (a = 3.846, c = 8.550 Å), and is 8.1 Å thick, with its lowest 57% of atoms held and Al outermost. In rev-vdW-DF2 it had the lowest surface energy of 23 endings of 9 low-index faces that aren't polar, each in its smallest cell, at chemical potentials midway between those of the film's equilibria with its two neighbouring solids. In rev-vdW-DF2's tests of this slab with Cl, CO and an adatom, a finer k-mesh than the energies' moved an energy of adsorption by up to 0.01 eV (0.7%), a wider cell (where the site was the same) by 0.01 eV (0.6%), and more held layers by 0.04 eV (2.3%), where the percentages are of those energies' mean size.", "method": "Plane-wave PAW DFT in our DFT code. rev-vdW-DF2 made the structures and vibrations, from starts that learned potentials proposed, and r²SCAN+rVV10, optB88-vdW and RPBE are single points on those structures. optB88-vdW is close kin to rev-vdW-DF2, so their agreement shows little. RPBE has no dispersion, so it binds large fragments too weakly, to the slab and to each other. A star marks what is adsorbed. Energies are electronic, with no zero-point energy unless they say so. PET-MAD ran with D3 dispersion. The slab is Al66Ta18, with its lowest 48 atoms held, in a cell of 1.40 nm² by 25 Å, with a dipole correction. Its k-mesh is 2×2 shifted for structures and 3×3 for energies, which are extrapolated from a Gaussian smearing of 0.2 eV. Each energy had a search for lower electronic states. rev-vdW-DF2's also tested for a magnet, and the other methods have spin only where it found one. In a bond or a structure the slab's atoms are marked (s) and the layer's (l), and z is from the slab's highest atom under the layer alone. Atoms count as bonded within 1.22 times the sum of their covalent radii plus 0.1 Å, and hollows of different stacking aren't told apart. Wavenumbers are with the slab held still, so by the reduced mass the stretch of a bond to one of its atoms is too low, by up to about half where that atom is much the lighter. The layer is held still too, so the stretch of a heavy atom's bond to one of its light atoms can be several times too low. The layer's copies are spectators, and whatever the equation names is added to them. Every structure has that same count, which stay whole on the slab but are arranged anew, and its energy is taken against the layer alone, as its own search arranged it, which needn't be the lowest way. What is added can squeeze the spectators into the rest of a small cell, which can cost more than on a wide face at this coverage. Only a metal atom that is added, bare or in a complex, may bond to spectators, and not if one of its ligands is their like. Any other bond to one counts as another species, and so as another step. Whether such a layer would form, or last at a process's temperature, isn't tested here.", "the_layer_alone_in_rev-vdW-DF2": {"copies_by_their_bonds": {"I to 2 Al": 6}}, "known_errors": ["Against 9 binding energies of H, O and small molecules on Ru, Rh and Ir, derived from measurements, the mean absolute error was 0.33 eV (29% of the mean size) in rev-vdW-DF2, 0.49 (43%) in r²SCAN+rVV10, 0.33 (29%) in optB88-vdW and 0.29 (25%) in RPBE. In rev-vdW-DF2, all of them were too strong. RPBE's error is mostly that of NH₃ and two alkanes, which it binds too weakly or not at all. In rev-vdW-DF2, 7 differences between them of over 0.2 eV (0.61 on average) were 25% off, and 100% had the right sign. So rev-vdW-DF2 missed our pass mark (0.2 eV and 25%, with differences under 50% off and 85% right in sign). Trends between faces are barely tested. No measured case had a halogen, a precursor or a large ligand, or was on Mo or a compound.", "That check is of clean faces. Among spectators only two values were checked, water's binding among O on Ru and CO's barrier to burning among O on Rh (with 0.44 of a layer, against the measured 0.5), and the mean absolute error was 0.18 eV (20% of the mean size) in rev-vdW-DF2, 0.33 (37%) in r²SCAN+rVV10, 0.18 (21%) in optB88-vdW and 0.27 (30%) in RPBE. These are too few for a pass.", "A lower arrangement may exist. A fragment that is no step's reactant has seldom had such a start.", "Of 161 random states and tops on covered faces, a search twice as long from another seed found one lower by over 0.1 eV for 29 (18%), by 1.12 eV at most, and only a higher one for 25. It found one for 1 of the 2 that had none.", "In 14 random cases with no spin in the narrower cells, VASP's r²SCAN+rVV10 gave the saddles' heights over their two ends within 0.008 eV of this program's on average (1.0% of their mean size), and 0.04 eV at worst."], "search": "The learned potential PET-MAD relaxed 62 starts, and then 32 changes to the lowest. Some were set aside, as it bonded to a spectator (6 starts). Another learned potential relaxed the lowest again. DFT relaxed 5 of the proposed structures.", "reaction": "Cl(g) → Cl*", "its_energy_eV": {"covered": {"rev-vdW-DF2": -3.25, "r²SCAN+rVV10": -3.36, "optB88-vdW": -3.21, "RPBE": -2.47, "range": "0.89 eV, 29% of their mean size (0.15 eV without RPBE)", "signs": "agree"}, "clean": {"rev-vdW-DF2": -3.9, "r²SCAN+rVV10": -3.92, "optB88-vdW": -3.9, "RPBE": -3.54}}, "rise_from_the_clean_face_eV": {"rev-vdW-DF2": 0.65, "r²SCAN+rVV10": 0.56, "optB88-vdW": 0.68, "RPBE": 1.07, "range": "0.51 eV, 69% of their mean size (0.12 eV without RPBE)", "signs": "agree"}, "in_rev-vdW-DF2": {"bonded": "Cl to 2 Al", "bonded_on_the_clean_face": "Cl to 2 Al", "bonds_to_the_slab_Å": {"Cl1–Al(s)": [2.36, 2.37]}, "bader_charge_e": -0.88, "work_function_eV": {"the_layer_alone": 5.0, "with_it": 4.95}, "wavenumbers_cm-1": "102 160 235", "to_the_nearest_spectators_Å": ["Cl1–I(l) 3.62", "Cl1–I(l) 3.63", "Cl1–I(l) 3.82"], "structure_Å": "Cl1 0.00 0.00 1.86; Al(s) 1.42 0.61 0.07; Al(s) -1.41 0.62 0.07; I(l) 3.35 1.24 2.49; I(l) -3.34 1.25 2.50; I(l) 0.01 3.82 1.84"}, "run_times": ["a search for a fragment's layers with the learned potential PET-MAD (102 atoms): 1,970 s on 16 vCPUs (AMD EPYC).", "anneals by molecular dynamics, and relaxations with a learned potential, and not DFT (90 atoms): 103 s on one shared H100.", "relaxations with a learned potential, and not DFT, 2 runs (90 to 91 atoms): 1 s each on one shared H100.", "rev-vdW-DF2 relaxation of a slab in our DFT code, 8 runs (90 to 91 atoms): 59 to 317 s each on 16 vCPUs (AMD EPYC, Intel Xeon).", "rev-vdW-DF2 single point on a slab in our DFT code, with a search for lower electronic states, 4 runs (90 to 91 atoms): 41 to 675 s each on 16 vCPUs (AMD EPYC, Intel Xeon).", "a search for a fragment's poses with the learned potential PET-MAD (85 atoms): 75 s on 16 vCPUs (Intel Xeon).", "a search for a fragment's poses among spectators with the learned potential PET-MAD (91 atoms): 148 s on 16 vCPUs (Intel Xeon).", "r²SCAN+rVV10 single point on a slab in our DFT code, with a search for lower electronic states, 2 runs (90 to 91 atoms): 145 to 172 s each on 16 vCPUs (AMD EPYC).", "optB88-vdW single point on a slab in our DFT code, with a search for lower electronic states, 2 runs (90 to 91 atoms): 59 to 181 s each on 16 vCPUs (AMD EPYC, Intel Xeon).", "RPBE single point on a slab in our DFT code, with a search for lower electronic states, 2 runs (90 to 91 atoms): 41 to 57 s each on 16 vCPUs (AMD EPYC).", "rev-vdW-DF2 force constants of an adsorbate by finite differences in our DFT code (91 atoms): 370 s on 16 vCPUs (Intel Xeon)."]}